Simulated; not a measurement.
{"formula": "NbSbO4", "space_group": "Pnna", "property": "effective masses", "method": {"name": "r²SCAN without spin–orbit coupling or phonons, as the bare bands' conductivity masses, averaged over each edge's carriers at 300 K", "program": "The DFT code and BoltzTraP2 26.3.1", "known_error": "In our tests against HSE06 with spin–orbit coupling, r²SCAN's mean masses were 8% off for the electrons of 12 semiconductors and 13% off for the holes of nine, which were mostly too light."}, "notes": ["A carrier's mass is the harmonic mean over directions.", "The distance to the next band is the least at one k-point, among the states within 0.1 eV of the edge.", "Coordinates of k are in the reciprocal axes of the conventional cell.", "The remaining notes are on the crystal's structure and ground state.", "The gap in r²SCAN is typically 20 to 30% too narrow, by our tests."], "caution": "Some of these results are doubtful; see the notes after them.", "values": {"electron_mass_mₑ": 1.9, "electron_masses_by_direction_mₑ": {"along a": 1.6, "along b": 1.8, "along c": 2.4}, "electron_density_of_states_mass_mₑ": 2.9, "effective_density_of_conduction_states_at_300_K_per_cm3": 1.3e+20, "conduction_bottom_at": "near k = (0.5, 0.17, 0.5)", "distance_to_the_next_conduction_band_eV": 0.0, "hole_mass_mₑ": 3.0, "hole_masses_by_direction_mₑ": {"along a": 2.2, "along b": 3.2, "along c": 4.3}, "hole_density_of_states_mass_mₑ": 4.8, "effective_density_of_valence_states_at_300_K_per_cm3": 2.7e+20, "valence_top_at": "near k = (0, 0, 0.17)", "distance_to_the_next_valence_band_eV": 0.0}, "structure": {"cell": {"a": 5.585, "b": 11.889, "c": 4.994}, "sites": [["Nb", "4d", 0.1358, 0.25, 0.25], ["Sb", "4c", 0.25, 0, 0.6929], ["O", "8e", 0.0792, 0.0949, 0.4175], ["O", "8e", 0.1537, 0.6991, 0.5078]], "relaxed_in": "r²SCAN", "starting_structure": "a calculated one from the Materials Project"}, "ground_state": {"method": "r²SCAN", "program": "dft", "energy_above_hull_meV_per_atom": 0, "magnetic_order": "none"}, "notes_on_the_results": {"notes": ["HSE06 puts the valence top at Γ, so the holes' masses may differ from these."]}, "run_times": {"this_property": ["r²SCAN single point with band energies, 6 runs (24 atoms, 24 k-points): from 10 s (bands at 40 k-points) to 32 s (bands at 320 k-points) on 16 vCPUs, summing to 2.5 min.", "r²SCAN single point with band energies (24 atoms, 24 k-points, bands at 1 k-point): 9 s on 4 vCPUs (AMD EPYC).", "BoltzTraP2, band interpolation and Boltzmann transport (24 atoms, 8 bands, 690 irreducible k-points): 17 s on 4 vCPUs (Intel Xeon).", "Together these used 41 vCPU-minutes."]}}